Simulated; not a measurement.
{"material": "amorphous SiO₂/largely crystalline HfO₂ with an oxide layer of 50% Lu and 50% Sr", "family": "dipole layers between amorphous silica and largely crystalline hafnia", "design": {"dopant": "Sr", "codopant": "Lu", "share": 50}, "added_cations_1e14_per_cm2": {"Lu": 3.63, "Sr": 3.63}, "method": "Learned potentials made this structure. NEP89 quenched the two films, and PET-MAD relaxed them, and then, with every mass set to 25 u, melted the middle of the stack at 5000 K, held it at 3200 K for 4.5 ps, cooled it to 1400 K in 9 ps and then to 100 K, and relaxed it. r²SCAN at 500 eV (PAW, Γ point, dipole correction) then relaxed it for up to 12 steps, towards 0.12 eV/Å. Atoms tagged 0 stayed where the potentials put them, and those tagged 2 moved as one body. The undoped stacks' and crystalline oxides' values were calculated beforehand in the DFT code, with the same PAW files. A threshold shift is the vacuum step of a blank, which is the same stack with a layer of HfO₂, less this stack's.", "check_against_measurements": "This method missed its check: for six elements, differences between mean shifts were 0.32 V off, where 0.25 was allowed and predicting no change gives 0.44. That supports a large change's direction, and not its size. The other quantities are unchecked. No measured shift was compared for Lu. Measured with Sr alone, in other stacks: the most negative of five caps of unknown dose (Kirsch et al., Applied Physics Letters, 2008), whose shifts were 0.25 to 0.6 V in size (Sivasubramani et al., VLSI Symposium 2007).", "limits": "There is no silicon channel, gate metal or fixed charge, and the layer was put at the interface by hand. The potentials have no explicit long-range electrostatics. PET-MAD's energies favour large dipoles more than r²SCAN's do, so it probably exaggerates differences between layers. The slab's free faces can set its gap. The melt's height is fixed by an assumed volume for each oxide, which the added thickness mostly repeats.", "note": "This is one small glass. Its step scatters from glass to glass by 0.6 to 1.2 V, depending on the layer, so only the mean of many is a prediction. A state's shares are as the DFT code divides it among the atoms, and another division would give other shares.", "zero_of_the_shifts": "The blank only adds HfO₂ to HfO₂, which should shift nothing, yet its vacuum step lies 0.26 ± 0.05 V from that of the stack with no layer, for an unknown cause. So the zero of these shifts is unsure by about that much, and those from the blank were mostly more negative than the measured ones.", "threshold_shift_of_all_cells_V": {"mean": -0.801, "standard_error": 0.08, "cells": 128, "mean_from_the_stack_with_no_layer": -0.537}, "r2SCAN": {"vacuum_step_hafnia_less_silica_eV": -0.732, "slab_gap_eV": 4.443, "highest_filled_state_shares": {"O": 0.91, "Si": 0.0, "Hf": 0.03, "Sr": 0.03, "Lu": 0.03}, "lowest_empty_state_shares": {"O": 0.4, "Si": 0.0, "Hf": 0.6, "Sr": 0.0, "Lu": 0.0}, "threshold_shift_V": -0.696, "largest_force_left_eV_per_angstrom": 0.064, "dopants": {"Lu": {"effective_coordination_number": 5.57, "oxygen_bond_angstrom": 2.191, "share_of_its_oxygens_on_Si": 0.25, "share_of_its_oxygens_on_Hf": 0.8}, "Sr": {"effective_coordination_number": 5.41, "oxygen_bond_angstrom": 2.537, "share_of_its_oxygens_on_Si": 0.52, "share_of_its_oxygens_on_Hf": 0.52}}, "Si_O_Si_bridges": 44, "oxygens_on_one_Si": 8, "O_O_bonds": 0}, "structure_from_the_learned_potentials": {"cell_angstrom": [10.5, 10.5, 29.0], "elements": "O Si Si Si O O O Si O O O Si Si O Si O Si Si Si O Si O O Si O O O Si Si O O O O O Si O O Si O O Si O O O O Si O O Si O O O O Si O Si O O O Si Si O O Si O O O O O O O O O O O O O O O Hf O O O Hf O O O Hf O O Hf O Hf O O O O Hf O O O Hf O O Hf O O Hf Hf Hf O O O Hf O Hf O O O O O Hf Hf Hf Hf O O O Hf Hf O O Hf O O O Hf Hf Hf O Hf O O O Sr O O O Lu Lu O Lu Sr O Lu O O O O Sr Sr O", "tags": "001111000001101110010001101001100011101001111100110101001111100011011110122121111112121212212111211222211221211221212212121221111222122211212221111111111111111111", "positions_angstrom": [[3.377, 3.662, 5.99], [4.443, 4.417, 6.974], [6.903, 6.28, 9.192], [5.297, 9.742, 14.678], [8.657, 7.524, 12.795], [3.234, 5.006, 13.489], [4.053, 10.207, 8.439], [3.452, 9.07, 7.436], [10.32, 10.194, 5.804], [0.429, 7.787, 7.087], [9.6, 4.135, 7.302], [4.007, 8.767, 12.091], [4.801, 10.464, 9.915], [0.727, 4.237, 5.347], [8.6, 3.261, 12.142], [3.854, 0.943, 10.824], [1.192, 8.051, 11.366], [1.226, 7.245, 8.436], [0.24, 4.218, 8.42], [8.662, 4.85, 11.678], [5.361, 7.169, 6.919], [0.87, 9.965, 8.259], [9.397, 2.346, 5.313], [9.116, 9.104, 12.711], [4.768, 3.297, 11.083], [4.699, 8.564, 6.532], [10.229, 2.788, 12.238], [9.644, 3.925, 5.715], [10.428, 0.563, 8.934], [2.481, 9.04, 11.568], [8.97, 0.127, 9.519], [4.219, 6.012, 6.852], [7.773, 5.666, 7.946], [6.551, 6.678, 5.927], [3.623, 2.334, 11.69], [4.078, 7.252, 12.607], [10.387, 3.691, 9.876], [0.819, 9.331, 6.759], [6.653, 10.477, 14.198], [2.749, 7.837, 8.274], [1.814, 3.294, 6.193], [7.647, 6.899, 10.491], [4.884, 0.236, 15.909], [4.935, 9.099, 10.828], [8.672, 1.989, 15.81], [3.113, 5.962, 12.234], [6.019, 4.172, 6.582], [0.948, 5.666, 8.532], [7.833, 0.567, 10.603], [6.358, 0.469, 9.88], [9.992, 1.498, 7.681], [9.474, 9.683, 14.174], [1.41, 1.772, 5.783], [4.565, 4.474, 9.997], [2.364, 9.515, 6.308], [7.235, 5.285, 6.437], [6.711, 5.93, 13.069], [2.18, 2.999, 11.213], [0.708, 7.797, 9.867], [0.647, 2.693, 10.892], [7.855, 6.262, 12.013], [4.112, 3.984, 8.499], [5.928, 7.349, 8.446], [10.37, 1.303, 6.099], [6.03, 5.089, 9.825], [0.688, 1.219, 10.203], [1.483, 3.366, 7.791], [8.099, 10.014, 11.828], [3.49, 2.135, 13.264], [0.097, 9.036, 12.02], [3.519, 5.508, 10.716], [8.346, 4.826, 5.32], [6.947, 6.677, 17.816], [3.255, 5.157, 21.869], [10.254, 10.406, 21.866], [8.413, 1.273, 20.03], [6.754, 7.684, 21.679], [8.532, 3.714, 19.581], [4.899, 5.285, 15.953], [1.522, 5.039, 17.892], [5.623, 2.854, 15.21], [10.216, 3.818, 17.69], [6.7, 1.436, 17.849], [10.255, 3.683, 23.255], [1.473, 3.716, 19.503], [8.503, 2.389, 23.626], [8.156, 9.998, 16.569], [1.504, 1.02, 22.149], [10.115, 0.899, 18.035], [5.003, 7.642, 23.635], [3.255, 3.682, 23.252], [5.083, 6.673, 19.831], [5.006, 1.019, 22.149], [6.698, 4.107, 17.899], [1.473, 6.347, 20.024], [8.355, 5.3, 15.923], [3.253, 2.431, 21.666], [6.826, 1.383, 15.669], [4.979, 1.345, 19.963], [1.508, 4.83, 23.686], [3.254, 10.404, 21.863], [8.504, 6.275, 22.166], [1.504, 2.389, 23.62], [7.964, 3.26, 13.591], [4.966, 5.24, 18.064], [8.505, 10.086, 23.683], [10.255, 5.159, 21.874], [6.674, 2.771, 19.512], [10.253, 8.939, 23.262], [1.619, 10.415, 18.24], [3.422, 3.885, 17.752], [5.004, 2.388, 23.621], [10.247, 2.434, 21.668], [9.986, 0.406, 15.818], [5.005, 4.828, 23.685], [10.309, 7.494, 19.586], [10.245, 7.686, 21.68], [8.502, 7.643, 23.641], [6.351, 9.44, 18.898], [6.753, 2.432, 21.666], [4.966, 3.908, 19.729], [8.504, 1.022, 22.152], [8.142, 10.472, 18.498], [5.006, 6.271, 22.163], [6.756, 3.681, 23.254], [10.308, 6.4, 17.892], [3.029, 1.372, 17.973], [0.788, 1.637, 15.008], [6.906, 7.652, 19.534], [3.254, 8.938, 23.258], [6.756, 5.158, 21.871], [1.506, 10.084, 23.68], [10.243, 2.546, 19.417], [5.003, 10.084, 23.681], [1.502, 7.643, 23.633], [8.506, 4.83, 23.687], [8.533, 5.113, 17.979], [3.245, 2.669, 19.503], [6.754, 8.937, 23.261], [3.341, 9.27, 18.168], [1.504, 6.272, 22.163], [6.755, 10.404, 21.866], [3.252, 7.682, 21.678], [8.512, 6.35, 19.988], [3.332, 7.055, 15.48], [1.775, 4.829, 15.914], [8.001, 2.123, 11.109], [1.451, 1.229, 20.005], [4.824, 0.191, 18.057], [3.092, 7.723, 19.52], [0.996, 9.726, 16.472], [6.699, 4.65, 14.762], [1.816, 0.368, 13.41], [8.763, 8.801, 19.332], [3.532, 3.653, 15.187], [4.149, 9.704, 13.432], [1.165, 8.929, 19.491], [3.148, 6.417, 17.852], [1.594, 6.656, 12.113], [10.176, 3.768, 15.058], [7.784, 7.805, 15.552], [5.444, 8.241, 15.19]]}, "structure_after_r2SCAN": {"cell_angstrom": [10.5, 10.5, 29.0], "elements": "O Si Si Si O O O Si O O O Si Si O Si O Si Si Si O Si O O Si O O O Si Si O O O O O Si O O Si O O Si O O O O Si O O Si O O O O Si O Si O O O Si Si O O Si O O O O O O O O O O O O O O O Hf O O O Hf O O O Hf O O Hf O Hf O O O O Hf O O O Hf O O Hf O O Hf Hf Hf O O O Hf O Hf O O O O O Hf Hf Hf Hf O O O Hf Hf O O Hf O O O Hf Hf Hf O Hf O O O Sr O O O Lu Lu O Lu Sr O Lu O O O O Sr Sr O", "tags": "001111000001101110010001101001100011101001111100110101001111100011011110122121111112121212212111211222211221211221212212121221111222122211212221111111111111111111", "positions_angstrom": [[3.377, 3.662, 5.99], [4.443, 4.417, 6.974], [6.87, 6.253, 9.186], [5.12, 9.41, 14.546], [8.565, 7.473, 12.755], [3.074, 4.857, 13.364], [4.053, 10.207, 8.439], [3.452, 9.07, 7.436], [10.32, 10.194, 5.804], [0.429, 7.787, 7.087], [9.6, 4.135, 7.302], [3.916, 8.61, 11.939], [4.788, 10.427, 9.895], [0.727, 4.237, 5.347], [8.499, 3.207, 11.983], [3.823, 0.897, 10.773], [1.098, 7.979, 11.296], [1.226, 7.245, 8.436], [0.24, 4.218, 8.42], [8.582, 4.814, 11.598], [5.361, 7.169, 6.919], [0.87, 9.965, 8.259], [9.397, 2.346, 5.313], [9.014, 9.05, 12.593], [4.685, 3.252, 11.12], [4.699, 8.564, 6.532], [10.131, 2.799, 12.206], [9.644, 3.925, 5.715], [10.428, 0.563, 8.934], [2.411, 8.931, 11.411], [8.96, 0.041, 9.414], [4.219, 6.012, 6.852], [7.773, 5.666, 7.946], [6.551, 6.678, 5.927], [3.511, 2.248, 11.65], [4.0, 7.091, 12.427], [10.352, 3.672, 9.854], [0.819, 9.331, 6.759], [6.495, 10.1, 14.067], [2.749, 7.837, 8.274], [1.814, 3.294, 6.193], [7.612, 6.891, 10.467], [4.638, -0.051, 15.698], [4.907, 9.036, 10.758], [8.398, 1.759, 15.595], [2.978, 5.838, 12.13], [6.019, 4.172, 6.582], [0.948, 5.666, 8.532], [7.815, 0.512, 10.464], [6.328, 0.428, 9.792], [9.992, 1.498, 7.681], [9.357, 9.69, 14.005], [1.41, 1.772, 5.783], [4.523, 4.423, 10.008], [2.364, 9.515, 6.308], [7.235, 5.285, 6.437], [6.63, 5.877, 13.014], [2.126, 2.988, 11.139], [0.588, 7.784, 9.806], [0.587, 2.68, 10.894], [7.78, 6.213, 11.965], [4.112, 3.984, 8.499], [5.928, 7.349, 8.446], [10.37, 1.303, 6.099], [5.981, 5.082, 9.855], [0.613, 1.195, 10.238], [1.483, 3.366, 7.791], [8.028, 9.96, 11.69], [3.263, 1.944, 13.193], [0.028, 8.953, 11.978], [3.382, 5.412, 10.607], [8.346, 4.826, 5.32], [6.596, 6.185, 17.606], [2.961, 4.625, 21.611], [9.959, 9.874, 21.608], [8.141, 0.767, 19.786], [6.459, 7.152, 21.421], [8.248, 3.214, 19.362], [4.627, 4.934, 15.782], [1.242, 4.6, 17.716], [5.4, 2.542, 14.968], [9.947, 3.387, 17.496], [6.445, 0.977, 17.622], [9.96, 3.151, 22.997], [1.208, 3.223, 19.295], [8.208, 1.857, 23.368], [8.01, 9.649, 16.334], [1.21, 0.488, 21.891], [9.877, 0.463, 17.822], [4.709, 7.11, 23.376], [2.961, 3.149, 22.994], [4.794, 6.18, 19.609], [4.712, 0.486, 21.891], [6.424, 3.622, 17.676], [1.178, 5.849, 19.753], [8.068, 4.954, 15.74], [2.958, 1.898, 21.407], [6.575, 1.091, 15.487], [4.694, 0.834, 19.719], [1.214, 4.297, 23.428], [2.96, 9.871, 21.605], [8.21, 5.743, 21.908], [1.209, 1.857, 23.361], [7.742, 3.109, 13.359], [4.708, 4.788, 17.866], [8.21, 9.554, 23.425], [9.961, 4.627, 21.615], [6.396, 2.281, 19.283], [9.959, 8.406, 23.003], [1.38, 9.959, 17.951], [3.131, 3.423, 17.5], [4.71, 1.856, 23.363], [9.952, 1.902, 21.41], [9.776, 0.263, 15.676], [4.71, 4.296, 23.426], [10.018, 7.015, 19.332], [9.951, 7.154, 21.422], [8.207, 7.111, 23.383], [6.086, 8.955, 18.628], [6.459, 1.9, 21.408], [4.679, 3.409, 19.496], [8.209, 0.49, 21.893], [7.87, 9.984, 18.26], [4.712, 5.738, 21.904], [6.461, 3.149, 22.996], [10.013, 5.959, 17.636], [2.779, 0.901, 17.725], [0.622, 1.522, 14.953], [6.615, 7.174, 19.296], [2.96, 8.405, 23.0], [6.462, 4.625, 21.613], [1.211, 9.552, 23.422], [9.976, 2.076, 19.199], [4.709, 9.552, 23.422], [1.207, 7.11, 23.375], [8.212, 4.298, 23.429], [8.241, 4.646, 17.782], [2.969, 2.182, 19.262], [6.46, 8.404, 23.002], [3.081, 8.77, 17.848], [1.21, 5.74, 21.905], [6.461, 9.872, 21.608], [2.958, 7.15, 21.419], [8.218, 5.844, 19.72], [3.076, 6.748, 15.396], [1.502, 4.557, 15.726], [8.019, 2.084, 10.887], [1.187, 0.72, 19.748], [4.567, -0.287, 17.821], [2.801, 7.267, 19.277], [0.879, 9.494, 16.07], [6.422, 4.379, 14.551], [1.737, 0.037, 13.603], [8.47, 8.289, 19.049], [3.246, 3.348, 15.059], [4.004, 9.478, 13.313], [0.868, 8.434, 19.142], [2.886, 5.949, 17.668], [1.478, 6.577, 12.034], [9.927, 3.566, 14.845], [7.574, 7.458, 15.34], [5.216, 7.925, 15.1]]}, "run_times": ["melt and quench of 2 cells with the learned potential PET-MAD, 64 runs (162 atoms): 1,963 to 6,374 s each on 4 vCPUs (AMD EPYC, Intel Xeon).", "r²SCAN relaxation, 128 runs (162 atoms): 132 to 959 s each on 16 vCPUs (AMD EPYC, Intel Xeon).", "HSE06 single point, 4 runs (162 atoms): 443 to 1,154 s each on 16 vCPUs (AMD EPYC, Intel Xeon)."]}